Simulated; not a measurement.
{"formula": "CaLaCu2", "space_group": "P6_3/mmc", "property": "relaxed structure and formation energy", "method": {"name": "r²SCAN", "program": "dft", "known_error": "On alloys and other crystals with few anions or none in our tests, it missed measured formation enthalpies by 0.05 eV per atom and volumes by 1.5% on average. Its competing phases and elements may have used any of our builds. Put on one zero, their energies agreed within 0.13 meV per atom in nine of ten, but about one magnetic run in fifty ended in another state."}, "notes": ["A learned potential took the relaxation's first steps, and DFT finished it. No distortion of lower symmetry was looked for, except any that an order of spins or orbitals brings, so the crystal may be unstable against one.", "The hull is built from a list of measured and predicted phases of these elements, in the same method. Most of those were relaxed by a learned potential and then loosely by DFT, which in a few left the potential's cell as it was.", "In our tests the cohesive energies of 22 transition metals missed by 0.4 eV per atom on average, and a compound carries its elements' errors in proportion.", "The states at the Fermi level are averaged over about 0.1 eV.", "The formation energy is relative to fcc Ca, double hcp La and fcc Cu."], "caution": "Some of these results are doubtful; see the notes after them.", "structure": {"cell": {"a": 5.046, "c": 8.516}, "sites": [["Ca", "2a", 0, 0, 0], ["La", "2c", "1/3", "2/3", 0.25], ["Cu", "4f", "1/3", "2/3", 0.6058]], "relaxed_in": "r²SCAN", "before_relaxation": {"source": "a guess, made by putting other elements into another crystal's structure, and relaxing or resizing it with learned potentials", "space_group": "P6_3/mmc", "cell": {"a": 4.983, "c": 8.588}, "sites": [["Ca", "2a", 0, 0, 0], ["La", "2c", "1/3", "2/3", 0.25], ["Cu", "4f", "1/3", "2/3", 0.6072]]}}, "values": {"formation_energy_eV_per_atom": -0.091, "energy_above_hull_meV_per_atom": 55, "cohesive_energy_eV_per_atom": 3.54, "band_gap_eV": 0.0, "states_at_fermi_level_per_eV_per_atom": 0.9, "unenhanced_sommerfeld_coefficient_mJ_per_K2_per_mol_of_atoms": 2.11, "density_g_per_cm3": 5.41, "volume_Å3_per_atom": 23.48, "magnetic_order": "none", "dimensions_of_bonding": 3, "is_polar": false, "nearest_neighbours_Å": {"Cu–Cu": 2.46, "La–Cu": 3.03, "Ca–Cu": 3.05}, "neighbours": {"Ca": "6 Cu at 3.05 Å and 6 La at 3.61 Å", "La": "8 Cu (2 at 3.03 and 6 at 3.16 Å) and 6 Ca at 3.61 Å", "Cu": "1 Cu at 2.46 Å, 4 La (1 at 3.03 and 3 at 3.16 Å) and 3 Ca at 3.05 Å"}, "lowest_mixture_of_other_formulas": [{"formula": "LaCu2", "space_group": "P6/mmm", "share_of_atoms": 0.75, "formation_energy_eV_per_atom": -0.195, "structure_is_from": "the Materials Project"}, {"formula": "Ca", "share_of_atoms": 0.25}], "energy_above_that_mixture_meV_per_atom": 55}, "notes_on_the_results": {"notes": ["Another structure of this formula, one built by analogy with a form of LaEuCu₂, in space group P2_1/m, lies 51 meV per atom below the crystal. That structure has a formation energy of −0.142 eV per atom and 24.4 Å³ per atom, and is listed with 8 atoms in its primitive cell. On its own mesh of k-points, that structure's gap is zero in r²SCAN.", "The relaxed crystal is itself among the listed phases, one built by analogy with a form of LaMgCu₂.", "No lower state came from starting with parallel or opposed spins."]}, "run_times": {"relaxation_and_ground_state": ["The learned potential PET-MAD, first guess at the structure, which DFT may not use (8 atoms): 10 s on 4 vCPUs (AMD EPYC).", "r²SCAN single point, 9 runs: from 13 s (8 atoms, 192 k-points, light settings) to 67 s (16 atoms, 98 k-points, spin-polarised, light settings) on 4 vCPUs (Intel Xeon), summing to 3.9 min.", "r²SCAN single point, 2 runs (16 atoms, 96 k-points, spin-polarised, light settings): 20 to 24 s each on 16 vCPUs (Intel Xeon).", "r²SCAN relaxation (8 atoms, 320 k-points, 5 steps): 36 s on 4 vCPUs (Intel Xeon).", "r²SCAN single point with band energies (8 atoms, 320 k-points, bands at 125 k-points): 32 s on 4 vCPUs (Intel Xeon).", "Together these used 33 vCPU-minutes."]}}